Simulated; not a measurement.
{"formula": "NiPt6Cu5", "space_group": "P2/m", "property": "electric field gradients and quadrupole couplings", "method": {"name": "r²SCAN", "program": "our DFT code", "known_error": "These runs use our DFT code's usual PAW data, as the ground state did."}, "notes": ["The gradients are for atoms at rest. Vzz is the tensor's principal value of largest size. A coupling is the size of eQVzz/h, for the isotope's tabulated quadrupole moment Q (Stone, IAEA, INDC(NDS)-0833, 2021). A site's number counts its element's sites in the structure's order.", "Spin–orbit coupling is left out, which can move the gradients at and beside Pt. In our tests it moved some heavy elements' by next to nothing, and Bi's in Bi₂Se₃ by over half.", "The gradients are those of the magnetic state, whose order, uneven filling of the orbitals or slight distortion can give a site a gradient or an asymmetry that the structure's symmetry forbids. Where it makes a site's atoms differ, the largest is given. An NQR line leaves out the hyperfine field of that order, which would split it.", "The remaining notes are on the crystal's structure and ground state.", "r²SCAN can give a metal moments that are too large, or that the real one lacks, and can choose the wrong order."], "caution": "Some of these results are doubtful; see the notes after them.", "structure": {"cell": {"a": 4.491, "b": 5.5, "c": 6.544, "beta": 94.88}, "sites": [["Ni", "1a", 0, 0, 0], ["Pt", "2j", 0.5, 0.2489, 0], ["Pt", "4o", 0.16, 0.2494, 0.3301], ["Cu", "1b", 0, 0.5, 0], ["Cu", "2m", 0.3387, 0, 0.6637], ["Cu", "2n", 0.338, 0.5, 0.6643]], "relaxed_in": "r²SCAN", "starting_structure": "a calculated one from the Alexandria database"}, "values": {"sites": {"Ni": {"Vzz_1e21_V_per_m2": 1.98, "asymmetry": 0.33, "isotope": "61Ni", "quadrupole_coupling_size_MHz": 7.76, "highest_NQR_line_MHz": 3.95}, "Pt1": {"Vzz_1e21_V_per_m2": 6.42, "asymmetry": 0.3, "Vzz_axis": "at 39° to its shortest bond (to Ni)"}, "Pt2": {"Vzz_1e21_V_per_m2": 5.97, "asymmetry": 0.33, "Vzz_axis": "at 31° to its shortest bond (to Ni)"}, "Cu1": {"Vzz_1e21_V_per_m2": -0.88, "asymmetry": 0.89, "isotope": "63Cu", "quadrupole_coupling_size_MHz": 4.66, "highest_NQR_line_MHz": 2.62}, "Cu2": {"Vzz_1e21_V_per_m2": -0.5, "asymmetry": 0.33, "isotope": "63Cu", "quadrupole_coupling_size_MHz": 2.63, "highest_NQR_line_MHz": 1.34}, "Cu3": {"Vzz_1e21_V_per_m2": -0.65, "asymmetry": 0.26, "isotope": "63Cu", "quadrupole_coupling_size_MHz": 3.48, "highest_NQR_line_MHz": 1.76}}}, "ground_state": {"method": "r²SCAN", "program": "our DFT code", "energy_above_hull_meV_per_atom": 26, "magnetic_order": "ferromagnetic"}, "notes_on_the_results": {"notes": ["At Pt1, a coarser mesh of k-points changes the gradient by 6%.", "By Löwdin's projections in our DFT code, Pt1's d orbitals hold 9.13 electrons, and dxy + dx²−y² − (dxz + dyz)/2 − dz² is −0.10, with z along the axis of Vzz; Pt2's d orbitals hold 9.14 electrons, and dxy + dx²−y² − (dxz + dyz)/2 − dz² is −0.09, with z along the axis of Vzz. These counts move charge from anions to cations, so they compare only between sites with like neighbours, and to about 0.03 electron. A positive imbalance makes Vzz more positive, but uneven p orbitals, which aren't counted, often outweigh it.", "The gradient at Pt1 and Pt2 is what is left of large parts that cancel.", "The gradient at Ni is less sure than the known error says. In our repeats of gradients over 0.3 × 10²¹ V/m² that passed our other checks, our DFT code's and VASP's sizes differed by over a quarter at 17 of 48 sites of Ni, against 4% of the sites of most other elements.", "At Ni, Cu1, Cu2 and Cu3, a coarser mesh of k-points may change the gradient by up to a quarter, or by 0.04 × 10²¹ V/m² where it is small.", "We haven't compared a gradient at Pt1 and Pt2 with measurement, so the known error doesn't cover it.", "Where the asymmetry is near 1, Vzz's sign and axis say little."]}, "run_times": {"this_property": ["Our DFT code, r²SCAN single point with electric field gradients (12 atoms, 1,152 k-points, spin-polarised): 4.7 min on 16 vCPUs (Intel Xeon).", "Our DFT code, r²SCAN single point with electric field gradients on a coarser k-mesh as a check (12 atoms, 550 k-points, spin-polarised): 3.1 min on 16 vCPUs (Intel Xeon).", "Our DFT code, r²SCAN single point (12 atoms, 576 k-points, spin-polarised): 2.4 min on 16 vCPUs (AMD EPYC).", "Together these used 2.7 vCPU-hours."]}}